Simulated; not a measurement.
{"formula": "Sr2In7Si", "space_group": "P-4m2", "property": "relaxed structure and formation energy", "method": {"name": "r²SCAN", "program": "dft", "known_error": "On alloys and other crystals with few anions or none in our tests, it missed measured formation enthalpies by 0.05 eV per atom and volumes by 1.5% on average. Its competing phases and elements may have used any of our builds. Put on one zero, their energies agreed within 0.13 meV per atom in nine of ten, but about one magnetic run in fifty ended in another state."}, "notes": ["A learned potential took the relaxation's first steps, and DFT finished it. No distortion of lower symmetry was looked for, except any that an order of spins or orbitals brings, so the crystal may be unstable against one.", "The hull is built from a list of measured and predicted phases of these elements, in the same method. Most of those were relaxed by a learned potential and then loosely by DFT, which in a few left the potential's cell as it was.", "The states at the Fermi level are averaged over about 0.1 eV.", "A label such as In1 counts that element's sites, in the structure's order.", "The formation energy is relative to fcc Sr (ferromagnetic in r²SCAN, unlike the real metal; the moments lower that metal by about 8 meV per Sr atom), tetragonal In and diamond Si.", "Our list of phases has no other structure of this formula, so none was compared."], "structure": {"cell": {"a": 4.932, "c": 11.654}, "sites": [["Sr", "2g", 0, 0.5, 0.2642], ["In", "1a", 0, 0, 0], ["In", "1b", 0.5, 0.5, 0], ["In", "1c", 0.5, 0.5, 0.5], ["In", "2g", 0, 0.5, 0.622], ["In", "2g", 0, 0.5, 0.8613], ["Si", "1d", 0, 0, 0.5]], "relaxed_in": "r²SCAN", "before_relaxation": {"source": "a guess, made by putting other elements into a known structure and scaling its cell", "space_group": "P-4m2", "cell": {"a": 4.953, "c": 11.316}, "sites": [["Sr", "2g", 0, 0.5, 0.2596], ["In", "1a", 0, 0, 0], ["In", "1b", 0.5, 0.5, 0], ["In", "1c", 0.5, 0.5, 0.5], ["In", "2g", 0, 0.5, 0.62], ["In", "2g", 0, 0.5, 0.8653], ["Si", "1d", 0, 0, 0.5]]}}, "values": {"formation_energy_eV_per_atom": -0.308, "energy_above_hull_meV_per_atom": 91, "cohesive_energy_eV_per_atom": 2.81, "band_gap_eV": 0.0, "states_at_fermi_level_per_eV_per_atom": 0.22, "unenhanced_sommerfeld_coefficient_mJ_per_K2_per_mol_of_atoms": 0.51, "density_g_per_cm3": 5.9, "volume_Å3_per_atom": 28.35, "magnetic_order": "none", "dimensions_of_bonding": 3, "is_polar": false, "nearest_neighbours_Å": {"In–In": 2.79, "In–Si": 2.85, "Sr–In": 3.69}, "neighbours": {"Sr": "14 In at 3.69 to 3.94 Å and 2 Si at 3.69 Å", "In1 and In2": "8 In (4 at 2.95 and 4 at 3.49 Å) and 4 Sr at 3.94 Å [distorted cuboctahedron]", "In3": "4 In at 2.85 Å, 4 Si at 3.49 Å and 4 Sr at 3.69 Å", "In4": "3 In (1 at 2.79 and 2 at 2.85 Å), 2 Si at 2.85 Å and 4 Sr at 3.73 Å", "In5": "5 In (1 at 2.79 and 4 at 2.95 Å) and 4 Sr at 3.78 Å", "Si": "4 In at 2.85 Å and 4 Sr at 3.69 Å [4 more In at 3.49 Å]"}, "lowest_mixture_of_other_formulas": [{"formula": "SrIn4", "space_group": "I4/mmm", "share_of_atoms": 0.75, "formation_energy_eV_per_atom": -0.407, "structure_is_from": "the Materials Project"}, {"formula": "SrIn2", "space_group": "P6_3/mmc", "share_of_atoms": 0.15, "formation_energy_eV_per_atom": -0.621, "structure_is_from": "the Materials Project"}, {"formula": "Si", "share_of_atoms": 0.1}], "energy_above_that_mixture_meV_per_atom": 91}, "notes_on_the_results": {"notes": ["No moments survive from a start with parallel spins."]}, "run_times": {"relaxation_and_ground_state": ["The learned potential PET-MAD, first guess at the structure, which DFT may not use (10 atoms): 17 s on 4 vCPUs (AMD EPYC).", "r²SCAN single point, 4 runs (10 atoms): from 11 s (147 k-points, light settings) to 25 s (294 k-points) on 4 vCPUs (AMD EPYC), summing to 66 s.", "r²SCAN relaxation (10 atoms, 128 k-points, 5 steps): 25 s on 4 vCPUs (AMD EPYC).", "r²SCAN single point with band energies (10 atoms, 192 k-points, bands at 102 k-points): 16 s on 16 vCPUs (AMD EPYC).", "Together these used 11 vCPU-minutes."]}}